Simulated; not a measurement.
{"formula": "RuP2", "space_group": "Pnnm", "property": "the paramagnet's gap, local moments and mass enhancement, from its d electrons' repulsion", "method": {"name": "DFT+DMFT, starting from the crystal as relaxed in r²SCAN", "program": "w2dynamics 1.1.5; Quantum ESPRESSO 7.5; TRIQS 4.0.2", "settings": {"double_counting": "fixed", "bands": "pbesol", "kelvin": 600, "anion_u": true}, "run_in": "PBEsol+DMFT at 600 K with a fixed double counting", "by_quantity": ["band gap: PBEsol+DMFT at 600 K with a fixed double counting, paramagnetic"], "in_general": "Dynamical mean-field theory solves open d shells' density–density repulsion by quantum Monte Carlo, without magnetic order, spin–orbit coupling or correlations between atoms. It starts from DFT, with a fixed U lowering anions' p levels. U is from linear response (±0.5 eV), and J 70% of the atom's. Gaps are mostly within 1 eV of measurement (Fe₂O₃'s is nearly doubled), γ within about threefold. Some Mott insulators stay metallic. This calculation starts from PBEsol's bands. In our tests its gaps on r²SCAN's and PBEsol's bands differed by up to about 0.8 eV, either way. On r²SCAN's its γ was lower in 9 of 10 metals, typically by 15%, and so further below measurement in 8. On r²SCAN's bands over a third of the high-spin oxides of Mn, Fe and Co didn't settle, and so got no values. On PBEsol's, the fluoride MnF₂'s gap is 2 to 4 eV too narrow. Quantum ESPRESSO gives the bands and U. TRIQS gives the orbitals and lattice sums, and w2dynamics the Monte Carlo, which TRIQS repeats. Our own scripts run the loop, fit the self-energy, and derive gaps, masses and γ.", "caveats": ["A broad band may give none, though it holds many states. The gap is found from a self-energy that is continued from imaginary frequencies, so gaps that differ by under about 0.4 eV may differ only by noise.", "Hund's coupling, the double counting and the use of a U on anions were chosen here to suit measured gaps, masses and heat capacities, perhaps including this crystal's."]}, "notes": ["DFT+DMFT of the paramagnet at 600 K, by w2dynamics and TRIQS on Quantum ESPRESSO's PBEsol bands without spin. The p levels are lowered by a fixed U, from linear response in other compounds: 2 eV on P. The d shells have U from linear response and J at 70% of the free atom's: 4.7 and 0.62 eV for Ru. The double counting is fixed at the bands' own d counts, which holds the shells near those, in place of the density's feedback."], "structure": {"cell": {"a": 5.116, "b": 5.902, "c": 2.896}, "sites": [["Ru", "2a", 0, 0, 0], ["P", "4g", 0.1628, 0.3736, 0]], "relaxed_in": "r²SCAN", "starting_structure": "a measured one from the Crystallography Open Database"}, "values": {"paramagnet's_state_by_DMFT_(insulator_semimetal_bad_metal_damped_metal_or_Fermi_liquid)": "insulator", "paramagnet's_gap_by_DMFT_in_eV": 0.6, "magnetic_ions'_share_of_the_states_at_the_poorer_edge_of_the_gap_by_DMFT_taken_as_0_if_there_is_no_gap_or_a_wide_band_sets_it_in_%": 0, "mass_enhancement_by_DMFT": null, "electronic_heat_capacity_coefficient_γ_by_DMFT_per_formula_unit_in_mJ/(mol_K²)": null, "paramagnet's_largest_lasting_local_moment_along_one_axis_by_DMFT_in_μB": 0.1, "largest_instantaneous_local_moment_along_one_axis_by_DMFT_in_μB": 1.41}, "notes_on_the_results": {"notes": ["The paramagnet is an insulator, with a gap of 0.6 eV, where the bands have a gap of 0.6 eV. In their nearest 0.5 eV, the main bodies of states are 57% Ru d on the filled side and 56% Ru d on the empty one. They begin 0.4 eV further apart than the gap's edges, so the few states that set it may be of another kind.", "Ru's d shell holds 7.56 electrons with its share of the bonds (7.51 in the bands), and that number fluctuates by ±0.97. Electrons in each orbital (x lies along a, and z at right angles to a and b): eg 1.28; eg (dxz) 1.42; t₂g 1.78; t₂g (dyz) 1.79; t₂g (dz²) 1.28.", "Ru's moment is 1.41 μB at any instant, as a root mean square along one axis, and 0.06 μB of that lasts rather than being screened. Its d states peak at about −1.6, +1.0 and +2.8 eV from the middle of the gap. Its orbitals mix with each other more than the method allows for. Peaks that lie over 1 eV away are rough, and may merge. A broad band may give none, though it holds many states. The gap is found from a self-energy that is continued from imaginary frequencies, so gaps that differ by under about 0.4 eV may differ only by noise."], "on_the_method": {"caveats": ["In their nearest 0.5 eV, the main bodies of states are 57% Ru d on the filled side and 56% Ru d on the empty one. They begin 0.4 eV further apart than the gap's edges, so the few states that set it may be of another kind."]}}, "run_times": {"this_calculation": ["Quantum ESPRESSO, DFPT@PBEsol linear-response Hubbard U with its ground state (6 atoms, 1 perturbed atom, coarse k- and q-meshes): 3.9 min on 16 vCPUs (Intel Xeon)."]}}